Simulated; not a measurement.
{"formula": "WCl6", "space_group": "R-3", "property": "relaxed structure and ground state", "method": {"name": "r²SCAN-L", "program": "VASP 6.6.1", "in_general": "The crystal is relaxed with density functional theory in VASP, a plane-wave PAW code, using r²SCAN-L, a meta-GGA functional that takes the density's Laplacian in place of the orbitals' kinetic energy, with spin. DFT starts from a learned potential's guess (PET-MAD or PET-OMat) where that lies near the starting structure, and from the starting structure too where the guess goes far. A few collinear magnetic orders are tried wherever a moment survives, and the relaxation keeps the starting symmetry unless such an order lowers it. All this is at 0 K, for perfectly ordered crystals, without zero-point energy, spin–orbit coupling, a Hubbard U or long-range dispersion forces. VASP gives the energies, forces and stresses, and our own optimiser moves the atoms and the cell, with the stress corrected for the finite cutoff. With moments it converges badly in VASP at these settings. In our tests on 16 small magnets a tenth of its runs failed, and only four crystals had a result after four or more hours on 16 CPUs. Four elements that it doesn't take here converged in it to energies that seem too low by over 0.1 eV per atom, and a compound could do the same.", "caveats": ["In our tests this functional took one or more elements, which it isn't run on, to energies that seem too low by over 0.1 eV per atom. A compound could do the same."]}, "structure": {"cell": {"a": 6.212, "c": 17.025}, "sites": [["W", "3a", 0, 0, 0], ["Cl", "18f", 0.0055, 0.3045, 0.0779]], "relaxed_in": "r²SCAN-L", "starting_structure": "a measured one from the Crystallography Open Database", "before_relaxation": {"space_group": "R-3", "cell": {"a": 6.088, "c": 16.68}, "sites": [["W", "3a", 0, 0, 0], ["Cl", "18f", 0, 0.295, 0.08]]}}, "values": {"volume_Å3_per_atom": 27.09, "density_g_per_cm3": 3.47, "formation_energy_eV_per_atom": -1.056, "band_gap_eV": 1.8, "least_direct_gap_eV": 1.88, "magnetic_order": "none"}, "measured": ["Measured at an unlisted temperature: a = 6.088 Å and c = 16.680 Å (Recueil des Travaux Chimiques des Pays-Bas et de la Belgique 62, 197, 1943; COD 1537510). Cells that old were often given in kX units, and so may be 0.2% too short. The relaxed volume is 6.3% larger. In the measured cell, the relaxed fractional coordinates put every atom within 0.07 Å of its measured place."], "notes_on_the_results": {"notes": ["Relaxed WCl₆: space group R-3, 7 atoms in the primitive cell, 27.09 Å³ per atom, 3.47 g/cm³", "Neighbours: W has 6 Cl at 2.30 Å [WCl₆ octahedron]. Cl has 1 W at 2.30 Å.", "The strongest bonds, judged by their lengths, form separate WCl₆ groups, and the shortest contact between those is Cl–Cl at 3.60 Å.", "Formation energy: −1.056 eV per atom, from bcc W (space group Im-3m) and Cl₂ molecules.", "Magnetism: no moments survive from a start with parallel spins.", "Band gap (r²SCAN-L): 1.80 eV, indirect, from a point near k = (0.63, −0.37, 0.88) to Γ. The least direct gap is 1.88 eV, at the zone-boundary point k = (0, 0.5, 1). Here k is in the reciprocal axes of the conventional cell."]}, "run_times": {"this_calculation": ["VASP, r²SCAN-L single point (7 atoms, 3×3×3 k-mesh, spin-polarised, light settings): 2.0 min on 4 vCPUs (AMD EPYC).", "The learned potential PET-OMat, finite-difference Hessian to precondition DFT's relaxation, 2 runs (7 atoms): 8 to 11 s each on 4 vCPUs (AMD EPYC).", "VASP, r²SCAN-L relaxation (7 atoms, 3×3×3 k-mesh, 3 steps): 4.2 min on 4 vCPUs (AMD EPYC).", "VASP, r²SCAN-L relaxation (7 atoms, 100 k-points, 3 steps): 3.1 min on 16 vCPUs (AMD EPYC).", "VASP, r²SCAN-L single point with band energies (7 atoms, 4×4×4 k-mesh, bands at 125 k-points): 2.9 min on 16 vCPUs (AMD EPYC).", "Together these used 2.0 vCPU-hours."]}}